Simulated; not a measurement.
{"formula": "CaNiPtO4", "space_group": "Imma", "property": "band gap", "method": {"name": "HSE06, without phonons or spin–orbit coupling, but for the values that name the coupling", "program": "dft", "known_error": "In our tests on 44 magnetic insulators of 3d metals, HSE06 missed the measured gap, mostly an edge of absorption, by 0.7 eV on average, and was usually too wide."}, "notes": ["Whether the gap is direct is judged in the zone of the magnetic cell, which is twice as large as the crystal's primitive cell and folds its bands.", "Excitations within a partly filled d shell can absorb light far below this gap.", "That is with the moments along c, and is only an estimate, since a magnet's band edges may be other states in the two methods.", "The remaining notes are on the crystal's structure and ground state.", "r²SCAN+U can choose the wrong magnetic order, or give one to a crystal that really has none."], "values": {"band_gap_eV": 2.62, "gap_type": "indirect", "least_direct_gap_eV": 2.69, "band_gap_with_spin_orbit_eV": 2.69, "sizes_of_the_largest_moments_within_atomic_spheres_μB": {"Ni": 1.71}}, "structure": {"cell": {"a": 6.098, "b": 6.235, "c": 9.171}, "sites": [["Ca", "4e", 0, 0.25, 0.6374], ["Ni", "4c", 0.25, 0.25, 0.25], ["Pt", "4a", 0, 0, 0], ["O", "8h", 0, 0.0282, 0.2206], ["O", "8i", 0.2129, 0.25, 0.0159]], "relaxed_in": "r²SCAN+U (U = 2.4 eV on Ni)", "starting_structure": "a calculated one from the Alexandria database"}, "ground_state": {"method": "r²SCAN+U", "program": "dft", "energy_above_hull_meV_per_atom": 66, "band_gap_eV": 1.47, "band_gap_with_spin_orbit_eV": 1.54, "magnetic_order": "antiferromagnetic"}, "notes_on_the_results": {"notes": ["The gap with spin–orbit coupling is HSE06's, plus the 0.07 eV that the coupling adds to the gap in r²SCAN+U on this structure."]}, "run_times": {"this_property": ["HSE06 single point with band energies (28 atoms, 24 k-points, bands at 5 k-points, spin-polarised): 81 s on 16 vCPUs (AMD EPYC)."]}}